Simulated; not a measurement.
{"material": "amorphous Al₀.₈Ga₀.₂O₁.₅ on Si", "family": "amorphous insulators on silicon, germanium and other cubic channels", "design": {"channel": "Si", "host": "Al", "guest": "Ga", "share": 0.2, "nitrogen": 0}, "what": "one periodic stack of amorphous Al₀.₈Ga₀.₂O₁.₅ and Si(001), with two interfaces", "formula": "Al43Ga11O97Si88", "method": "A stack is periodic, with two abrupt interfaces on Si(001), and has no native oxide, interlayer, hydrogen or fixed charge. The insulator has just enough extra anions to take the electrons of the faces' cut bonds. The insulator was melted and quenched between the faces by the learned potential PET-MAD, with every mass set to 25 u, under restraints that keep the channel whole, its back bonds free of anions, the anions apart and the film unpolarised. Then r²SCAN relaxed it for up to about eight steps at one k-point, with the channel's inner planes held, and lined up the two sides by the potentials at their atoms. The insulator's edges are medians over 6 cells of the glass alone, which PET-MAD quenched and r²SCAN relaxed. They are from PBE0 with 1/ε∞ of exact exchange, in one snapshot of PET-MAD's zero-point and 300 K vibrations. The channel's edges are HSE06's at r²SCAN's lattice, with the valence edge raised as spin–orbit coupling raises r²SCAN's. The code is our DFT code, but for the channel's lattice and spin–orbit shift and the glass's ε∞, which are VASP's.", "check_against_measurements": {"summary": "This method failed its check, against internal photoemission from one group on 12 channels and photoemission from seven groups on silicon. Between channels, a change in the insulator's conduction edge over the channel's valence edge was 0.68 eV off (root mean square), where 0.5 was allowed and predicting no change gives 0.70. A change of insulator was 0.69 eV off for electrons, against 0.64, and 0.87 for holes, against 0.92. Without silica, both were about twice as far off as predicting no change. Against internal photoemission, the conduction edges of insulators other than silica lay 0.5 eV too low on silicon, on average, and 0.5 eV too high on germanium. Barriers for holes were 0.7 eV too high on average, and Al₂O₃'s and HfO₂'s on silicon 0.9 to 2.3 eV too high. Nine of the alloy channels weren't compared, SiGe among them. The channel's gap, which the barrier for electrons subtracts, is unchecked, as are the density, the permittivity and the bonds.", "properties": {}}, "caveats": ["The potential feels no long-range field, and it sets where the ions near the interface end up, and so the interface's dipole. Melting eight pairs again in r²SCAN moved their mean barriers by up to 0.7 eV, and the standard errors leave that out.", "A stack has a gap if r²SCAN gives it over 0.3 eV at its one k-point. The others are averaged in, and the mean is unsound if they are the majority.", "By our own rule, a cell is partly crystallised if its cations' strongest Bragg peak is over half a perfect crystal's. Glassy ones have 0.15 to 0.4 of it, and some lie between.", "The hybrid's gaps of these glasses can miss those of real films by about 2 eV either way. Silica's is 9.9 eV against a measured 8.9 (Afanas'ev and Stesmans, 2000)."], "why_null": "On silicon, melts by this potential put the conduction edges of Al₂O₃, AlN and ZrO₂ 0.9 to 1.7 eV below those from internal photoemission, so such melts' barriers are left null where the cations are mostly Al or mostly Zr.", "against_photoemission": "This very pair wasn't compared. In the check's Al₂O₃ on Si, the insulator's conduction edge over the channel's valence edge is 1.37 eV below the median of 4 series of measurements (whose values span 0.6 eV), and the barrier for holes is 1.87 eV above the median of 6 series of measurements (whose values span 1.0 eV). This design may miss by another amount.", "this_stack": {"electron_barrier_ev": null, "hole_barrier_ev": null, "r2scan_gap_at_one_k_point_ev": 0.35}, "mean_of_all_stacks": {"electron_barrier_ev": null, "hole_barrier_ev": null, "percent_with_a_gap": 70.0}, "partly_crystallised": false, "strongest_bragg_peak_of_the_cations": 0.229, "mean_atom_of_the_channel_faces": {"bonds_to_insulator_anions": 2.0, "bonds_to_insulator_cations": 0.0, "bonds_along_the_face": 0.0, "share_with_under_four_bonds": 0.0}, "largest_force_left_ev_angstrom": 0.022, "quench_ps": 14.4, "structure_from_learned_potential": {"lattice_angstrom": [[10.88, 0.0, 0.0], [0.0, 10.88, 0.0], [0.0, 0.0, 30.768]], "sites_fractional": [["Si", 0.9836, 0.9934, 0.4424], ["Si", 0.2691, 0.2598, 0.4386], ["Si", 0.0208, 0.503, 0.4397], ["Si", 0.2145, 0.731, 0.4434], ["Si", 0.5244, 0.0375, 0.4459], ["Si", 0.731, 0.25, 0.4468], ["Si", 0.4608, 0.4814, 0.4419], ["Si", 0.7878, 0.7752, 0.4402], ["Si", 0.1254, 0.3657, 0.3953], ["Si", 0.3864, 0.1279, 0.3955], ["Si", 0.1242, 0.8824, 0.3986], ["Si", 0.3694, 0.6345, 0.3999], ["Si", 0.6194, 0.382, 0.4005], ["Si", 0.8708, 0.1354, 0.4008], ["Si", 0.6254, 0.8797, 0.404], ["Si", 0.8794, 0.6217, 0.3973], ["Si", 0.9966, 0.2468, 0.3531], ["Si", 0.2534, 0.002, 0.3544], ["Si", 0.0028, 0.7519, 0.3535], ["Si", 0.251, 0.5011, 0.3541], ["Si", 0.5048, 0.2557, 0.3524], ["Si", 0.7488, 0.0025, 0.356], ["Si", 0.5027, 0.7543, 0.3566], ["Si", 0.7475, 0.5018, 0.3548], ["Si", 0.125, 0.125, 0.3094], ["Si", 0.375, 0.375, 0.3094], ["Si", 0.125, 0.625, 0.3094], ["Si", 0.375, 0.875, 0.3094], ["Si", 0.625, 0.125, 0.3094], ["Si", 0.875, 0.375, 0.3094], ["Si", 0.625, 0.625, 0.3094], ["Si", 0.875, 0.875, 0.3094], ["Si", 0.0, 0.0, 0.2652], ["Si", 0.25, 0.25, 0.2652], ["Si", 0.0, 0.5, 0.2652], ["Si", 0.25, 0.75, 0.2652], ["Si", 0.5, 0.0, 0.2652], ["Si", 0.75, 0.25, 0.2652], ["Si", 0.5, 0.5, 0.2652], ["Si", 0.75, 0.75, 0.2652], ["Si", 0.125, 0.375, 0.221], ["Si", 0.375, 0.125, 0.221], ["Si", 0.125, 0.875, 0.221], ["Si", 0.375, 0.625, 0.221], ["Si", 0.625, 0.375, 0.221], ["Si", 0.875, 0.125, 0.221], ["Si", 0.625, 0.875, 0.221], ["Si", 0.875, 0.625, 0.221], ["Si", 0.0, 0.25, 0.1768], ["Si", 0.25, 0.0, 0.1768], ["Si", 0.0, 0.75, 0.1768], ["Si", 0.25, 0.5, 0.1768], ["Si", 0.5, 0.25, 0.1768], ["Si", 0.75, 0.0, 0.1768], ["Si", 0.5, 0.75, 0.1768], ["Si", 0.75, 0.5, 0.1768], ["Si", 0.125, 0.125, 0.1326], ["Si", 0.375, 0.375, 0.1326], ["Si", 0.125, 0.625, 0.1326], ["Si", 0.375, 0.875, 0.1326], ["Si", 0.625, 0.125, 0.1326], ["Si", 0.875, 0.375, 0.1326], ["Si", 0.625, 0.625, 0.1326], ["Si", 0.875, 0.875, 0.1326], ["Si", 0.0013, 0.9971, 0.0899], ["Si", 0.2548, 0.2466, 0.0875], ["Si", 0.001, 0.5006, 0.0868], ["Si", 0.2513, 0.7484, 0.0865], ["Si", 0.4995, 0.0006, 0.0857], ["Si", 0.7476, 0.2515, 0.0864], ["Si", 0.5017, 0.4991, 0.0865], ["Si", 0.7511, 0.7495, 0.0879], ["Si", 0.1326, 0.376, 0.0445], ["Si", 0.3757, 0.1235, 0.0387], ["Si", 0.1233, 0.8756, 0.0439], ["Si", 0.3761, 0.6235, 0.0409], ["Si", 0.6269, 0.3775, 0.039], ["Si", 0.876, 0.1185, 0.0463], ["Si", 0.6258, 0.8722, 0.0425], ["Si", 0.8787, 0.629, 0.0421], ["Si", 0.0213, 0.2283, 0.006], ["Si", 0.2192, 0.0177, 0.9968], ["Si", 0.9856, 0.7724, 0.9967], ["Si", 0.2714, 0.4779, 0.9959], ["Si", 0.4803, 0.271, 0.9935], ["Si", 0.7746, 0.9751, 0.9998], ["Si", 0.519, 0.7319, 0.9965], ["Si", 0.7352, 0.531, 0.9962], ["O", 0.7965, 0.4999, 0.9501], ["O", 0.434, 0.6176, 0.7465], ["Al", 0.3647, 0.486, 0.6413], ["O", 0.5315, 0.2179, 0.9484], ["Al", 0.1344, 0.6329, 0.9195], ["O", 0.7772, 0.9839, 0.7796], ["O", 0.2555, 0.0566, 0.5516], ["Ga", 0.6276, 0.5336, 0.6006], ["O", 0.3043, 0.0543, 0.8038], ["O", 0.2191, 0.9179, 0.6395], ["O", 0.474, 0.7077, 0.8559], ["O", 0.9933, 0.4398, 0.4864], ["Al", 0.6901, 0.0906, 0.8129], ["O", 0.6628, 0.6422, 0.7162], ["O", 0.5113, 0.5553, 0.65], ["O", 0.3283, 0.9359, 0.7306], ["O", 0.445, 0.2181, 0.8636], ["O", 0.0336, 0.6144, 0.7479], ["Al", 0.1637, 0.2931, 0.6829], ["O", 0.61, 0.4817, 0.7976], ["Al", 0.4283, 0.0647, 0.8447], ["Ga", 0.4847, 0.0041, 0.7453], ["O", 0.5246, 0.7905, 0.5033], ["O", 0.8112, 0.263, 0.6561], ["O", 0.2928, 0.7695, 0.7941], ["O", 0.5945, 0.3918, 0.7181], ["Al", 0.7246, 0.8251, 0.7589], ["Al", 0.2815, 0.1975, 0.7772], ["O", 0.8567, 0.7866, 0.7211], ["Ga", 0.8105, 0.6467, 0.6833], ["O", 0.3965, 0.9376, 0.8784], ["Al", 0.9034, 0.4103, 0.6337], ["O", 0.5668, 0.8962, 0.5966], ["O", 0.4673, 0.7841, 0.9504], ["O", 0.0875, 0.8464, 0.5659], ["O", 0.2347, 0.5826, 0.6506], ["O", 0.2422, 0.7309, 0.8879], ["Al", 0.9825, 0.9883, 0.8617], ["O", 0.1257, 0.7449, 0.6928], ["Al", 0.7342, 0.4625, 0.9], ["Al", 0.3215, 0.667, 0.8421], ["O", 0.0067, 0.299, 0.8789], ["O", 0.642, 0.3793, 0.5701], ["O", 0.2273, 0.7673, 0.4939], ["Al", 0.057, 0.4506, 0.5391], ["O", 0.0515, 0.9042, 0.7664], ["Al", 0.7576, 0.9902, 0.9015], ["O", 0.4039, 0.3055, 0.7833], ["O", 0.7665, 0.3196, 0.4919], ["Al", 0.779, 0.4029, 0.5398], ["O", 0.4134, 0.072, 0.6576], ["O", 0.1377, 0.9409, 0.8584], ["O", 0.6526, 0.8656, 0.887], ["Al", 0.9922, 0.4599, 0.755], ["Al", 0.5346, 0.0418, 0.6203], ["O", 0.1777, 0.1581, 0.6465], ["Ga", 0.5607, 0.2842, 0.7644], ["O", 0.2403, 0.1861, 0.4836], ["O", 0.1202, 0.2895, 0.5512], ["Ga", 0.4356, 0.2314, 0.6781], ["Al", 0.559, 0.697, 0.6736], ["Al", 0.7495, 0.7597, 0.8583], ["O", 0.2393, 0.9551, 0.9497], ["O", 0.6235, 0.6286, 0.9847], ["O", 0.4944, 0.1322, 0.5755], ["Al", 0.5706, 0.5399, 0.746], ["O", 0.1177, 0.6164, 0.4449], ["O", 0.1218, 0.129, 0.9867], ["O", 0.9084, 0.08, 0.8999], ["O", 0.9118, 0.0867, 0.7127], ["O", 0.8887, 0.8796, 0.4545], ["O", 0.0475, 0.7309, 0.9513], ["Al", 0.7607, 0.4099, 0.799], ["O", 0.7208, 0.0266, 0.9546], ["Ga", 0.2016, 0.9144, 0.8001], ["Al", 0.2467, 0.8919, 0.8998], ["O", 0.5358, 0.6414, 0.5697], ["Al", 0.2218, 0.9242, 0.5818], ["Al", 0.0163, 0.7702, 0.7352], ["Al", 0.1242, 0.137, 0.5224], ["Al", 0.5044, 0.8192, 0.8978], ["Al", 0.9592, 0.9373, 0.581], ["O", 0.4144, 0.7693, 0.6797], ["O", 0.7453, 0.4845, 0.644], ["O", 0.7015, 0.743, 0.6453], ["Al", 0.0885, 0.2153, 0.6023], ["O", 0.4497, 0.028, 0.4906], ["O", 0.5784, 0.4121, 0.8834], ["O", 0.5633, 0.8539, 0.7405], ["O", 0.5374, 0.046, 0.8013], ["O", 0.6941, 0.6195, 0.8803], ["O", 0.7648, 0.706, 0.4877], ["O", 0.5534, 0.285, 0.6397], ["Al", 0.8991, 0.2349, 0.9171], ["O", 0.7033, 0.2485, 0.7946], ["O", 0.3609, 0.5057, 0.8422], ["O", 0.4181, 0.2934, 0.5285], ["O", 0.0081, 0.6292, 0.542], ["O", 0.3975, 0.4274, 0.5896], ["O", 0.2148, 0.5289, 0.5372], ["O", 0.8347, 0.4436, 0.7503], ["Al", 0.9319, 0.0266, 0.7634], ["Al", 0.0587, 0.2437, 0.8295], ["O", 0.8316, 0.8309, 0.5684], ["Al", 0.3972, 0.7731, 0.7418], ["O", 0.9512, 0.5613, 0.663], ["O", 0.9509, 0.2864, 0.9656], ["O", 0.9899, 0.1013, 0.8129], ["Al", 0.6773, 0.3515, 0.6691], ["O", 0.8783, 0.8728, 0.9837], ["O", 0.0305, 0.0528, 0.4872], ["Al", 0.8578, 0.6917, 0.5379], ["Ga", 0.6048, 0.6462, 0.5122], ["Ga", 0.5507, 0.5547, 0.8525], ["O", 0.5182, 0.1603, 0.7251], ["O", 0.2169, 0.2662, 0.8244], ["O", 0.1056, 0.4194, 0.7147], ["Al", 0.9845, 0.4501, 0.8569], ["O", 0.0214, 0.3843, 0.8035], ["O", 0.913, 0.4058, 0.5737], ["O", 0.7326, 0.7353, 0.8034], ["O", 0.7545, 0.2943, 0.9068], ["O", 0.8791, 0.9702, 0.6297], ["O", 0.6358, 0.1363, 0.4556], ["O", 0.6758, 0.0314, 0.6495], ["O", 0.2152, 0.5314, 0.9515], ["O", 0.0632, 0.5712, 0.8744], ["O", 0.0247, 0.0873, 0.5733], ["O", 0.3474, 0.3856, 0.4532], ["O", 0.3077, 0.7815, 0.5782], ["Al", 0.3867, 0.1324, 0.5265], ["Al", 0.8259, 0.0951, 0.665], ["O", 0.4875, 0.52, 0.4945], ["O", 0.3212, 0.3547, 0.6733], ["O", 0.8264, 0.4532, 0.8483], ["Al", 0.1016, 0.5761, 0.6902], ["Al", 0.3608, 0.3445, 0.8395], ["Ga", 0.4719, 0.7989, 0.5589], ["Al", 0.5968, 0.2467, 0.898], ["Ga", 0.2614, 0.7566, 0.6534], ["Al", 0.1616, 0.6994, 0.5401], ["O", 0.3744, 0.3747, 0.9816], ["O", 0.2245, 0.1776, 0.7247], ["O", 0.8655, 0.8794, 0.8654], ["O", 0.7501, 0.5686, 0.5478], ["Al", 0.5056, 0.2959, 0.5802], ["O", 0.6686, 0.1017, 0.869], ["Ga", 0.2572, 0.0356, 0.6812], ["Al", 0.3597, 0.4467, 0.5322], ["Al", 0.7312, 0.8848, 0.6168], ["O", 0.0489, 0.3353, 0.6392]]}, "structure_after_r2scan": {"lattice_angstrom": [[10.88, 0.0, 0.0], [0.0, 10.88, 0.0], [0.0, 0.0, 30.768]], "sites_fractional": [["Si", 0.9784, 0.9892, 0.4434], ["Si", 0.2653, 0.2625, 0.4396], ["Si", 0.0184, 0.5052, 0.4406], ["Si", 0.2141, 0.7303, 0.4446], ["Si", 0.5222, 0.0349, 0.4457], ["Si", 0.727, 0.2434, 0.4467], ["Si", 0.4561, 0.4791, 0.4417], ["Si", 0.7835, 0.775, 0.4398], ["Si", 0.1225, 0.3679, 0.3962], ["Si", 0.3847, 0.1307, 0.3969], ["Si", 0.1226, 0.8812, 0.4002], ["Si", 0.3666, 0.6335, 0.4004], ["Si", 0.6158, 0.3782, 0.4014], ["Si", 0.869, 0.133, 0.4014], ["Si", 0.6223, 0.8789, 0.4038], ["Si", 0.8774, 0.6219, 0.3979], ["Si", 0.9955, 0.246, 0.3535], ["Si", 0.2521, 0.0019, 0.355], ["Si", 0.0026, 0.7511, 0.3538], ["Si", 0.25, 0.4994, 0.354], ["Si", 0.5031, 0.2541, 0.3522], ["Si", 0.748, 0.0013, 0.3558], ["Si", 0.5011, 0.7527, 0.3562], ["Si", 0.7459, 0.5001, 0.3551], ["Si", 0.125, 0.125, 0.3094], ["Si", 0.375, 0.375, 0.3094], ["Si", 0.125, 0.625, 0.3094], ["Si", 0.375, 0.875, 0.3094], ["Si", 0.625, 0.125, 0.3094], ["Si", 0.875, 0.375, 0.3094], ["Si", 0.625, 0.625, 0.3094], ["Si", 0.875, 0.875, 0.3094], ["Si", 0.0, 0.0, 0.2652], ["Si", 0.25, 0.25, 0.2652], ["Si", 0.0, 0.5, 0.2652], ["Si", 0.25, 0.75, 0.2652], ["Si", 0.5, 0.0, 0.2652], ["Si", 0.75, 0.25, 0.2652], ["Si", 0.5, 0.5, 0.2652], ["Si", 0.75, 0.75, 0.2652], ["Si", 0.125, 0.375, 0.221], ["Si", 0.375, 0.125, 0.221], ["Si", 0.125, 0.875, 0.221], ["Si", 0.375, 0.625, 0.221], ["Si", 0.625, 0.375, 0.221], ["Si", 0.875, 0.125, 0.221], ["Si", 0.625, 0.875, 0.221], ["Si", 0.875, 0.625, 0.221], ["Si", 0.0, 0.25, 0.1768], ["Si", 0.25, 0.0, 0.1768], ["Si", 0.0, 0.75, 0.1768], ["Si", 0.25, 0.5, 0.1768], ["Si", 0.5, 0.25, 0.1768], ["Si", 0.75, 0.0, 0.1768], ["Si", 0.5, 0.75, 0.1768], ["Si", 0.75, 0.5, 0.1768], ["Si", 0.125, 0.125, 0.1326], ["Si", 0.375, 0.375, 0.1326], ["Si", 0.125, 0.625, 0.1326], ["Si", 0.375, 0.875, 0.1326], ["Si", 0.625, 0.125, 0.1326], ["Si", 0.875, 0.375, 0.1326], ["Si", 0.625, 0.625, 0.1326], ["Si", 0.875, 0.875, 0.1326], ["Si", 0.0015, 0.9965, 0.0899], ["Si", 0.2548, 0.2456, 0.0876], ["Si", 0.0016, 0.4994, 0.0873], ["Si", 0.252, 0.7477, 0.0872], ["Si", 0.5002, 0.9997, 0.0862], ["Si", 0.7484, 0.2504, 0.087], ["Si", 0.5023, 0.4983, 0.0869], ["Si", 0.7521, 0.7482, 0.0879], ["Si", 0.1307, 0.3744, 0.0446], ["Si", 0.3762, 0.121, 0.0389], ["Si", 0.1246, 0.8734, 0.0444], ["Si", 0.3753, 0.6225, 0.0417], ["Si", 0.6271, 0.3749, 0.0398], ["Si", 0.8747, 0.1176, 0.0464], ["Si", 0.6259, 0.8716, 0.0429], ["Si", 0.8791, 0.6257, 0.0421], ["Si", 0.021, 0.2254, 0.0067], ["Si", 0.2198, 0.0153, 0.9979], ["Si", 0.9866, 0.7702, 0.9984], ["Si", 0.272, 0.4756, 0.9979], ["Si", 0.4806, 0.2692, 0.9954], ["Si", 0.7756, 0.9725, 0.0007], ["Si", 0.5194, 0.7292, 0.9982], ["Si", 0.7335, 0.5272, 0.9977], ["O", 0.7915, 0.4931, 0.9511], ["O", 0.4411, 0.6158, 0.7486], ["Al", 0.3652, 0.4813, 0.6378], ["O", 0.5321, 0.2169, 0.9499], ["Al", 0.1352, 0.6297, 0.9211], ["O", 0.7799, 0.9792, 0.7796], ["O", 0.2545, 0.0517, 0.5515], ["Ga", 0.6313, 0.5285, 0.5972], ["O", 0.3047, 0.0489, 0.8041], ["O", 0.207, 0.9151, 0.6404], ["O", 0.4741, 0.7, 0.8574], ["O", 0.9874, 0.4335, 0.4861], ["Al", 0.6898, 0.0848, 0.8125], ["O", 0.6646, 0.6367, 0.7141], ["O", 0.5125, 0.5491, 0.6474], ["O", 0.3313, 0.9315, 0.7305], ["O", 0.4448, 0.2108, 0.8643], ["O", 0.0368, 0.6112, 0.7479], ["Al", 0.1663, 0.2901, 0.6822], ["O", 0.6133, 0.4739, 0.7971], ["Al", 0.4308, 0.0578, 0.8445], ["Ga", 0.4874, 0.0008, 0.7433], ["O", 0.5154, 0.7885, 0.5023], ["O", 0.8107, 0.26, 0.6564], ["O", 0.2952, 0.7655, 0.7946], ["O", 0.5973, 0.3892, 0.7173], ["Al", 0.726, 0.8211, 0.7581], ["Al", 0.2838, 0.1919, 0.7769], ["O", 0.8591, 0.7812, 0.7212], ["Ga", 0.8122, 0.6441, 0.6816], ["O", 0.3975, 0.9311, 0.8783], ["Al", 0.9036, 0.4052, 0.6331], ["O", 0.5758, 0.8982, 0.5951], ["O", 0.4678, 0.7809, 0.9517], ["O", 0.0914, 0.833, 0.5661], ["O", 0.2371, 0.5783, 0.6489], ["O", 0.2434, 0.7263, 0.8887], ["Al", 0.9822, 0.9807, 0.8611], ["O", 0.131, 0.7391, 0.6922], ["Al", 0.7342, 0.4556, 0.9004], ["Al", 0.3219, 0.6613, 0.8426], ["O", 0.0075, 0.293, 0.8785], ["O", 0.6436, 0.3715, 0.5698], ["O", 0.2343, 0.7668, 0.4959], ["Al", 0.052, 0.44, 0.5383], ["O", 0.0539, 0.8991, 0.7664], ["Al", 0.7568, 0.9838, 0.9017], ["O", 0.4072, 0.2984, 0.784], ["O", 0.7655, 0.31, 0.4921], ["Al", 0.7796, 0.3968, 0.5383], ["O", 0.4158, 0.0638, 0.6579], ["O", 0.1382, 0.9346, 0.8582], ["O", 0.6533, 0.8577, 0.8879], ["Al", 0.9965, 0.4569, 0.7545], ["Al", 0.5377, 0.0404, 0.6198], ["O", 0.1834, 0.1565, 0.6461], ["Ga", 0.5625, 0.2817, 0.7632], ["O", 0.2373, 0.1836, 0.484], ["O", 0.1173, 0.2822, 0.5514], ["Ga", 0.435, 0.226, 0.676], ["Al", 0.5609, 0.6898, 0.671], ["Al", 0.7485, 0.7538, 0.8577], ["O", 0.2405, 0.9545, 0.95], ["O", 0.6234, 0.6261, 0.986], ["O", 0.4898, 0.1287, 0.5757], ["Al", 0.576, 0.5366, 0.7458], ["O", 0.1118, 0.6194, 0.4536], ["O", 0.1217, 0.1258, 0.988], ["O", 0.9079, 0.0733, 0.8988], ["O", 0.9129, 0.0803, 0.7119], ["O", 0.884, 0.8758, 0.458], ["O", 0.0487, 0.729, 0.9526], ["Al", 0.7639, 0.4023, 0.7991], ["O", 0.7231, 0.0223, 0.9548], ["Ga", 0.2038, 0.9093, 0.8001], ["Al", 0.2474, 0.8874, 0.9007], ["O", 0.5454, 0.6469, 0.5695], ["Al", 0.222, 0.9193, 0.5818], ["Al", 0.0204, 0.7658, 0.7338], ["Al", 0.1229, 0.1303, 0.5221], ["Al", 0.5044, 0.8128, 0.8989], ["Al", 0.9626, 0.9273, 0.5808], ["O", 0.4166, 0.7613, 0.6798], ["O", 0.7464, 0.4808, 0.6425], ["O", 0.7041, 0.742, 0.6449], ["Al", 0.0897, 0.2082, 0.6023], ["O", 0.447, 0.0201, 0.4905], ["O", 0.5778, 0.4064, 0.8835], ["O", 0.5664, 0.8516, 0.7403], ["O", 0.5374, 0.041, 0.8001], ["O", 0.6961, 0.6123, 0.8798], ["O", 0.7545, 0.7027, 0.4874], ["O", 0.5522, 0.2811, 0.6385], ["Al", 0.8997, 0.2281, 0.9169], ["O", 0.7036, 0.2423, 0.7939], ["O", 0.3605, 0.4994, 0.8422], ["O", 0.4187, 0.2855, 0.5268], ["O", 0.9964, 0.6221, 0.5405], ["O", 0.3957, 0.4245, 0.5857], ["O", 0.2065, 0.5218, 0.5364], ["O", 0.8391, 0.4369, 0.751], ["Al", 0.9341, 0.0218, 0.7627], ["Al", 0.0603, 0.2397, 0.829], ["O", 0.8329, 0.8254, 0.5679], ["Al", 0.4002, 0.7686, 0.7411], ["O", 0.9524, 0.5556, 0.6632], ["O", 0.952, 0.2802, 0.9651], ["O", 0.9918, 0.097, 0.8122], ["Al", 0.6759, 0.3489, 0.6673], ["O", 0.88, 0.871, 0.9851], ["O", 0.0256, 0.0463, 0.489], ["Al", 0.8493, 0.6869, 0.5362], ["Ga", 0.5969, 0.6454, 0.5099], ["Ga", 0.5524, 0.5486, 0.852], ["O", 0.517, 0.1585, 0.7242], ["O", 0.2187, 0.2595, 0.8245], ["O", 0.1093, 0.4165, 0.7141], ["Al", 0.9864, 0.4452, 0.8571], ["O", 0.0262, 0.3822, 0.8036], ["O", 0.9123, 0.3983, 0.5736], ["O", 0.7278, 0.7315, 0.8028], ["O", 0.7545, 0.2869, 0.9064], ["O", 0.8793, 0.9651, 0.6289], ["O", 0.6345, 0.1298, 0.4588], ["O", 0.6769, 0.0308, 0.6499], ["O", 0.2164, 0.5294, 0.9532], ["O", 0.0634, 0.5654, 0.8763], ["O", 0.0289, 0.077, 0.5748], ["O", 0.3362, 0.3925, 0.4594], ["O", 0.3254, 0.792, 0.5863], ["Al", 0.3838, 0.1262, 0.5252], ["Al", 0.8267, 0.0914, 0.6643], ["O", 0.4876, 0.5166, 0.4945], ["O", 0.3229, 0.3512, 0.6714], ["O", 0.828, 0.4452, 0.8485], ["Al", 0.1058, 0.5727, 0.689], ["Al", 0.3627, 0.3381, 0.8398], ["Ga", 0.4764, 0.8025, 0.5586], ["Al", 0.5956, 0.2408, 0.8991], ["Ga", 0.2669, 0.754, 0.6497], ["Al", 0.1442, 0.686, 0.5331], ["O", 0.3754, 0.3732, 0.9836], ["O", 0.2246, 0.1738, 0.7246], ["O", 0.866, 0.8715, 0.8648], ["O", 0.7501, 0.5601, 0.5472], ["Al", 0.5039, 0.2925, 0.5776], ["O", 0.6657, 0.0935, 0.8687], ["Ga", 0.2574, 0.03, 0.6803], ["Al", 0.3522, 0.4361, 0.5267], ["Al", 0.7338, 0.8824, 0.6156], ["O", 0.0478, 0.3279, 0.6395]]}, "definitions": "The barrier for holes is the channel's valence edge less the insulator's, and that for electrons is the insulator's conduction edge less the channel's. By our own rule, the glass's valence edge passes over one filled level for every 20 anions, which in oxides usually puts it 0.2 to 0.7 eV under the highest, and with nitrogen can put it further. Its conduction edge passes over up to as many empty levels that are spread over fewer than ten atoms.", "run_times": ["r²SCAN and HSE06 on the channel's crystal in our DFT code (8 atoms): 26 s on 16 vCPUs (Intel Xeon).", "melt, quench and vibrations of the glass with PET-MAD, 6 runs (125 atoms): 2,874 to 4,564 s each on 4 vCPUs (AMD EPYC).", "r²SCAN relaxation of the glass in our DFT code, 6 runs (125 atoms): 117 to 201 s each on 16 vCPUs (AMD EPYC).", "levels of the glass in our DFT code, once with HSE06 and twice with dielectric-dependent PBE0, 6 runs (125 atoms): 174 to 413 s each on 16 vCPUs (AMD EPYC, Intel Xeon).", "melt and quench of the insulator on the channel with PET-MAD, 10 runs (239 atoms): 828 to 1,160 s each on 16 vCPUs (AMD EPYC, Intel Xeon).", "r²SCAN relaxation of the stack in our DFT code, 10 runs (239 atoms): 98 to 275 s each on 16 vCPUs (AMD EPYC, Intel Xeon)."]}